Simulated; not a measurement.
{"subject": "Segregation of Ti in place of Co to the Σ3 (112)[1-10] symmetric tilt boundary of CoSi2 (fluorite)", "series": ["Guests in place of Co at the Σ3 (112)[1-10] symmetric tilt boundary of CoSi2 (fluorite), in which the guest changes", "Ti in place of Co at the grain boundaries of CoSi2 (fluorite), in which the boundary changes"], "method": "Plane-wave PAW r²SCAN, at a cutoff of 510 eV, with no spin–orbit coupling, zero-point energy or entropy. The periodic cell has 198 sites and one guest for every 1.04 nm² of the boundary, 9.2 Å from its images. Its size is fixed, and its second boundary, whose atoms are held, is 12.1 Å away. The learned potential PET-MAD proposed forms at the boundary from 53 starts. r²SCAN relaxed 7 of those forms, mostly the likeliest to be lowest. The perfect crystal, in a cell of 96 sites, was searched likewise. Throughout, the perfect crystal included, the guest replaces one Co atom. It may prefer another sort of site, which isn't compared here. A guest beside a vacancy wasn't tried, and a large one may lie lower there. Relaxations ran to 0.015 eV/Å, looser than the program's default, on 4 k-points with a Gaussian smearing of 0.25 eV. Each energy is a single point on 24 k-points, at a smearing of 0.15 eV, with a search for lower electronic states, extrapolated to no smearing. In those the program solves a few k-points and interpolates to the rest, which isn't its default, and the search's trials take a coarser mesh. The other cells' meshes are about as dense. The other methods are such single points on r²SCAN's lowest structures, scaled to their own volume of CoSi2: PBEsol (390 eV, lengths × 0.9993) and RPBE (390 eV, lengths × 1.0144). Neighbours are an element's atoms up to 1.25 times as far as its nearest. A segregation energy is a form's energy less that of the guest's lowest form in the perfect crystal, so a negative one means that the boundary binds it. The perfect crystal's lowest form was also relaxed in r²SCAN in a cell of 324 sites. That changes its lowest energy by -0.12 eV in r²SCAN, and the segregation energies count from there. PBEsol and RPBE take r²SCAN's change. Whether the guest would dissolve or precipitate isn't tested.", "known_errors": "In our tests on 6 cases in conducting compounds, twice the area moved the lowest segregation energy by 0.03 eV on average (3% of the mean size, and at most 0.05 eV), and the change in the work of separation by 0.02 eV on average (2% of the mean size, and at most 0.03 eV). Harder searches on other potentials found a form over 0.05 eV lower, in the bulk or at the boundary, in 1 of 20 random cases, and on the faces in 1 of 20. The wider cells were of NiAl, RuAl and TiN, the searches were in those, ZrN and TaN, and neither had a silicide or an antisite. ", "lab_check": "Too few measurements could be compared to pass or fail our segregation energies in conducting compounds. Against the only one, a loosely measured free energy in NiAl, r²SCAN bound the guest too strongly, by 438% of the measured size.", "clean_boundary": {"method": "r²SCAN", "crystal": "fluorite", "sigma": 3, "disorientation_deg": 60.0, "energy_J_m2": 0.712, "excess_volume_A": 0.14, "work_of_separation_J_m2": 3.52, "roomiest_hole_radius_A": 2.33, "roomiest_hole_radius_in_the_bulk_A": 2.3, "repeat_in_coincidence_cells": 1, "found_by": "A search of 869 trials on interatomic potentials, ranked by the learned PET-MAD, varied the grains' slide, the boundary's number of atoms and its repeat, at the crystal's composition. r²SCAN relaxed the lowest candidates, and this is the lowest of those that ended soundly, or the simplest that ties with it."}, "in_the_perfect_crystal": [{"form": "off its site, with one Co site left empty 2.7 Å away", "r²SCAN": {"site_without_the_guest": {"neighbours": "8 Si at a mean 2.30 Å", "Voronoi_volume_A3": 10.6}, "guest_off_that_site_A": 2.69, "guest_to_neighbours_A": {"Si": [2.46, 2.46, 2.46, 2.46, 2.47, 2.47, 2.47, 2.47], "Co": [2.58, 2.6, 2.61, 2.61, 2.61]}, "guest_Voronoi_volume_A3": 11.0, "largest_move_of_the_host_A": 0.18, "guest_Bader_charge_e": 1.24}}], "at_the_boundary": [{"form": "in place of Co, 1.1 Å from the plane", "such_places_per_nm2": 2.89, "r²SCAN": {"site_without_the_guest": {"neighbours": "7 Si at a mean 2.29 Å and 1 Co at a mean 2.41 Å", "Voronoi_volume_A3": 10.6}, "guest_off_that_site_A": 0.74, "guest_to_neighbours_A": {"Si": [2.43, 2.48, 2.56, 2.58, 2.6, 2.62, 2.71, 2.76], "Co": [2.62, 2.84, 2.99, 3.05]}, "guest_Voronoi_volume_A3": 14.5, "largest_move_of_the_host_A": 1.06, "guest_Bader_charge_e": 1.28, "segregation_energy_eV": -0.5}}, {"form": "in place of Co, on the plane (the roomiest site)", "such_places_per_nm2": 2.89, "r²SCAN": {"site_without_the_guest": {"neighbours": "8 Si at a mean 2.38 Å", "Voronoi_volume_A3": 12.4}, "guest_to_neighbours_A": {"Si": [2.48, 2.49, 2.49, 2.54, 2.54, 2.59, 2.59, 2.66], "Co": [3.21, 3.35, 3.35, 3.73, 3.73, 3.91, 3.91]}, "guest_Voronoi_volume_A3": 15.2, "largest_move_of_the_host_A": 0.33, "guest_Bader_charge_e": 1.13, "segregation_energy_eV": -0.11}}, {"form": "off its site, 2.2 Å from the plane, with one Co site left empty 2.6 Å away", "such_places_per_nm2": 2.89, "r²SCAN": {"site_without_the_guest": {"neighbours": "8 Si at a mean 2.38 Å and 1 Co at a mean 2.41 Å", "Voronoi_volume_A3": 11.1}, "guest_off_that_site_A": 2.63, "guest_to_neighbours_A": {"Si": [2.43, 2.45, 2.48, 2.49, 2.49, 2.49, 2.53, 2.54], "Co": [2.58, 2.58, 2.71, 2.77, 2.78]}, "guest_Voronoi_volume_A3": 11.8, "largest_move_of_the_host_A": 0.45, "guest_Bader_charge_e": 1.23, "segregation_energy_eV": 0.43}}, {"form": "off its site, 2.1 Å from the plane, with one Co site left empty 2.8 Å away", "such_places_per_nm2": 2.89, "r²SCAN": {"site_without_the_guest": {"neighbours": "8 Si at a mean 2.30 Å", "Voronoi_volume_A3": 10.5}, "guest_off_that_site_A": 2.82, "guest_to_neighbours_A": {"Si": [2.43, 2.44, 2.46, 2.47, 2.48, 2.49, 2.51, 2.6], "Co": [2.49, 2.49, 2.63, 2.64, 2.67]}, "guest_Voronoi_volume_A3": 11.1, "largest_move_of_the_host_A": 0.27, "guest_Bader_charge_e": 1.23, "segregation_energy_eV": 0.43}}, {"form": "off its site, 1.1 Å from the plane, with one Co site left empty 2.7 Å away", "such_places_per_nm2": 2.89, "r²SCAN": {"site_without_the_guest": {"neighbours": "8 Si at a mean 2.31 Å", "Voronoi_volume_A3": 10.7}, "guest_off_that_site_A": 2.67, "guest_to_neighbours_A": {"Si": [2.42, 2.43, 2.5, 2.5, 2.51, 2.59, 2.6, 2.83], "Co": [2.43, 2.48, 2.67, 2.69]}, "guest_Voronoi_volume_A3": 12.3, "largest_move_of_the_host_A": 0.28, "guest_Bader_charge_e": 1.26, "segregation_energy_eV": 0.53}}, {"form": "off its site, 3.2 Å from the plane, with one Co site left empty 2.7 Å away", "such_places_per_nm2": 2.89, "r²SCAN": {"site_without_the_guest": {"neighbours": "8 Si at a mean 2.32 Å", "Voronoi_volume_A3": 10.8}, "guest_off_that_site_A": 2.71, "guest_to_neighbours_A": {"Si": [2.41, 2.44, 2.44, 2.45, 2.46, 2.47, 2.5, 2.57], "Co": [2.44, 2.54, 2.65, 2.71, 2.73]}, "guest_Voronoi_volume_A3": 11.1, "largest_move_of_the_host_A": 0.23, "guest_Bader_charge_e": 1.23, "segregation_energy_eV": 0.71}}, {"form": "off its site, 2.2 Å from the plane, with one Co site (the tightest) left empty 2.6 Å away", "such_places_per_nm2": 2.89, "r²SCAN": {"site_without_the_guest": {"neighbours": "8 Si at a mean 2.29 Å", "Voronoi_volume_A3": 10.4}, "guest_off_that_site_A": 2.64, "guest_to_neighbours_A": {"Si": [2.43, 2.44, 2.46, 2.47, 2.49, 2.5, 2.5, 2.51], "Co": [2.51, 2.57, 2.64, 2.71, 2.78]}, "guest_Voronoi_volume_A3": 11.2, "largest_move_of_the_host_A": 0.34, "guest_Bader_charge_e": 1.22, "segregation_energy_eV": 0.72}}], "lowest_form": {"segregation_energy_eV": {"r²SCAN": -0.5, "PBEsol": -0.52, "RPBE": -0.52}, "agreement": "The methods agree on the sign. In r²SCAN, PBEsol and RPBE the boundary binds the guest. They span 0.02 eV, or 4% of the largest."}, "cohesion": {"method": "The cell is parted at the weakest cut that was found for the clean boundary (others may be as weak) by 13 Å of vacuum, with a dipole correction, and relaxed. The change in the work of separation is the guest's energy on the faces less that in its lowest form at the boundary (Rice and Wang's measure), so a positive one strengthens it and a negative one embrittles it. This is ideal brittle parting, with no plasticity, and it matters only as far as the guest gathers there. r²SCAN relaxed 3 of the potential's forms on the faces.", "lab_check": "Too few measurements could be compared to pass or fail our changes to cohesion in conducting compounds. r²SCAN had the right sign for 0 of 2 guests that mechanical tests find to strengthen NiAl's boundaries, or for 2 of 2 with the guest left where the cut finds it. No other compound was checked.", "doubts": ["Some of these results are doubtful; see the notes after them."], "with_the_guest_in_its_lowest_form_on_or_just_under_either_face": {"form": "0.3 Å beyond the outermost plane of a face that ends in Si, with one Co site left empty on the other face", "r²SCAN": {"site_without_the_guest": {"neighbours": "4 Si at a mean 2.24 Å"}, "guest_to_neighbours_A": {"Si": [2.48, 2.51, 2.51, 2.55], "Co": [2.55, 2.55, 2.67]}, "largest_move_of_the_host_A": 0.38, "guest_Bader_charge_e": 1.3, "change_in_work_function_eV": -0.61, "segregation_energy_eV": -2.17}, "change_in_work_of_separation_eV_per_guest": {"r²SCAN": -1.67, "PBEsol": -1.4, "RPBE": -1.23}, "at_this_coverage": {"r²SCAN": {"J_m2": -0.26, "percent_of_the_clean_work": -7.3}}, "agreement": "The methods agree on the sign. In r²SCAN, PBEsol and RPBE it lowers the work of separation of the boundary. They span 0.44 eV, or 26% of the largest."}, "with_the_guest_left_where_that_cut_finds_it": "the same form", "notes_on_the_results": {"doubts": ["So its faces are metastable, and the value of a guest that disturbs them is unsure by up to about 0.9 eV."]}}, "structure": {"about": "The lowest form at the boundary, relaxed in r²SCAN, in Å, from the guest outwards. The boundary is normal to z.", "cell": [[11.276, 0.0, 0.0], [0.0, 9.207, 0.0], [0.0, 0.0, 24.144]], "atoms": "Ti 0.00 0.00 0.00; Si -0.25 -0.08 2.41; Si 1.85 0.52 -1.57; Si -2.11 0.47 -1.38; Si -0.12 -2.55 -0.41; Si 1.75 1.60 1.07; Si -0.15 -0.99 -2.42; Co -0.14 1.37 -2.23; Si -1.99 1.46 1.10; Si -0.13 2.76 -0.14; Co 1.84 -1.77 -1.25; Co -0.15 -2.30 1.90; Co -2.08 -1.85 -1.25; Co 3.49 0.62 0.00; Co 1.70 0.72 3.17; Si 1.84 -3.08 1.02; Si -2.12 -3.10 1.00; Co -2.09 0.74 3.29; Co -3.91 0.71 0.06; Si 1.75 -1.61 3.19; Si 3.74 -1.66 0.03; Si -2.07 -1.60 3.21; Si 3.61 -0.09 2.15; Si -3.98 -1.60 0.04; Co 1.74 3.85 0.83; Co -2.00 3.79 0.83; Si -0.13 3.63 -2.51; Si 1.77 2.13 -3.47; Si -3.93 -0.06 2.17; Si -2.03 2.10 -3.44; Si 3.69 -1.03 -2.46; Si -0.13 0.64 -4.52; Si -0.17 1.52 4.32; Si 1.78 -2.45 -3.49; Co 3.73 1.33 -2.38; Si 3.62 2.93 -0.17; Si 1.56 -4.23 -1.19; Si 1.73 3.06 3.11; Si -3.91 -1.03 -2.45; Si -2.03 -2.46 -3.50; Co -3.95 1.33 -2.33; Si -2.04 3.05 3.12; Si -1.84 -4.29 -1.18; Co -0.13 -1.67 -4.53; Co 3.66 -2.42 2.13; Si -3.89 2.97 -0.16; Si -0.14 4.56 2.03; Co -3.93 -2.41 2.13; Si -0.15 -3.09 4.19; Si 5.49 0.27 -1.23; Si 1.72 -0.04 5.36; Co -0.15 3.82 4.19; Si 3.63 3.63 -2.49; Si 5.44 1.44 1.06; Si 3.59 1.47 4.28; Si -2.04 -0.05 5.42; Co 1.76 4.46 -3.39; Si -3.89 3.63 -2.49; Si 3.64 0.63 -4.58; Co -2.02 4.45 -3.40; Si 1.74 -0.90 -5.67; Si -3.90 0.63 -4.55; Co 1.74 1.41 -5.60; Si -0.13 -3.97 -4.55; Si -3.97 1.49 4.31; Co 5.53 -2.15 -1.32; Si -2.00 -0.91 -5.67; Co 1.72 -2.35 5.35; Co 3.63 -1.66 -4.62; Co -2.01 1.40 -5.60; Si 3.62 4.50 2.06; Co -2.02 -2.36 5.36; Co -3.88 -1.67 -4.62; Si -3.90 4.49 2.05; Co 5.45 0.71 3.21; Si 5.51 -3.14 0.97; Si 3.62 -3.13 4.30; Co -0.15 0.71 6.47; Si 5.49 -1.60 3.24; Si -3.92 -3.13 4.30; Si -0.15 -1.59 6.47; Co 5.49 3.74 0.89; Co 3.60 3.77 4.22; Si 5.53 2.17 -3.50; Co -3.91 3.78 4.22; Si 1.74 3.71 -5.62; Si 5.48 3.01 3.14; Si -2.01 3.70 -5.61; Si 5.51 -2.42 -3.62; Si 3.62 -3.97 -4.55; Si -0.14 2.17 -6.70; Si -0.15 3.03 6.39; Si -0.13 -2.42 -6.73; Si -3.88 -3.97 -4.56; Si 5.52 -4.49 -1.11; Si 1.72 4.56 5.31; Si -2.03 4.55 5.31; Co 3.59 0.70 6.46; Si 3.60 -1.59 6.47; Co -3.92 0.70 6.48; Si 5.48 -0.06 5.39; Si -3.90 -1.59 6.48; Si 1.73 1.49 7.54; Co 5.51 4.54 -3.35; Si 3.62 2.17 -6.71; Si 3.61 3.01 6.40; Si -2.03 1.49 7.54; Si 5.51 -0.88 -5.71; Si 1.74 0.64 -7.79; Co 5.52 1.43 -5.64; Si -3.87 2.17 -6.71; Co 5.49 -2.36 5.40; Co -0.13 4.48 -6.70; Si 3.62 -2.43 -6.78; Si -2.01 0.64 -7.78; Si -3.91 3.01 6.40; Si -3.89 -2.43 -6.78; Co 1.74 -1.66 -7.85; Co -2.01 -1.66 -7.85; Si 1.73 -3.11 7.50; Si -2.02 -3.11 7.51; Co 1.73 3.79 7.48; Co -2.03 3.78 7.48; Si -0.14 0.03 8.63; Si 5.50 3.73 -5.60; Co 3.63 4.47 -6.69; Si 5.48 4.54 5.32; Si 1.74 -3.96 -7.79; Co -3.89 4.47 -6.69; Si -2.01 -3.96 -7.79; Co -0.14 1.40 -8.86; Si -0.14 -0.92 -8.96; Co -0.14 -2.37 8.70; Si 3.61 0.03 8.63; Si 5.48 1.49 7.53; Si -3.91 0.03 8.64; Si 5.50 0.64 -7.81; Si -0.14 3.71 -8.86; Si -0.15 4.56 8.51; Co 3.62 1.40 -8.87; Si 3.62 -0.92 -8.96; Co 3.61 -2.37 8.70; Co 5.50 -1.66 -7.87; Co -3.89 1.40 -8.87; Si -3.89 -0.92 -8.96; Co -3.90 -2.37 8.70; Si 5.49 -3.12 7.53; Si 1.73 -1.49 9.56; Si -2.02 -1.49 9.56; Co 1.73 0.80 9.74; Co -2.02 0.80 9.74; Co 5.49 3.78 7.48; Si 3.62 3.71 -8.86; Si 1.73 3.17 9.65; Si 3.61 4.56 8.51; Si 1.74 2.18 -9.94; Si 5.50 -3.97 -7.79; Si -2.02 3.17 9.65; Si -3.90 3.71 -8.87; Si -2.02 2.18 -9.94; Si -3.90 4.56 8.51; Si 1.73 -2.41 -10.01; Si -2.02 -2.41 -10.01; Si -0.14 1.77 10.78; Si -0.14 0.63 -11.00; Co 1.74 4.51 -9.96; Co -2.02 4.51 -9.96; Si 5.49 -1.49 9.56; Co 5.49 0.80 9.74; Si -0.14 -2.66 10.93; Co -0.14 -1.69 -11.21; Si 3.61 1.77 10.78; Si 5.49 3.17 9.65; Si 5.50 2.17 -9.94; Co -0.14 4.16 10.80; Si 3.61 0.63 -11.00; Si -3.90 1.77 10.78; Si 5.50 -2.41 -10.03; Si -3.90 0.63 -11.00; Si 3.61 -2.66 10.93; Si -0.14 -4.02 -11.11; Co 3.61 -1.69 -11.21; Si -3.90 -2.66 10.93; Co -3.90 -1.69 -11.21; Si 1.73 -0.88 11.90; Si -2.02 -0.88 11.90; Co 3.61 4.16 10.80; Co -3.90 4.16 10.80; Co 5.50 4.51 -9.96; Co 1.73 1.40 -12.06; Co -2.02 1.40 -12.06; Si 3.62 -4.03 -11.12; Si -3.90 -4.03 -11.12; Si 1.73 3.71 -12.03; Si -2.02 3.71 -12.03; Si 5.49 -0.88 11.90; Co 5.49 1.40 -12.06; Si 5.49 3.71 -12.03"}, "run_times": ["relaxations with the learned potential PET-MAD, which propose the guest's sites, 3 runs (96 to 198 atoms): 139 to 423 s each on 16 vCPUs (AMD EPYC, Intel Xeon).", "r²SCAN relaxation, 12 runs (96 to 198 atoms): 70 to 923 s each on 8 vCPUs (AMD EPYC, AMD EPYC 9755, Intel Xeon).", "r²SCAN single point, with a search for lower electronic states, in the DFT code, 4 runs (96 atoms): 340 to 1,983 s each on 8 vCPUs (AMD EPYC, Intel Xeon).", "PBEsol stresses of the perfect crystal, for its lattice, in the DFT code (3 atoms): 6 s on 16 vCPUs (AMD EPYC).", "PBEsol single point, with a search for lower electronic states, in the DFT code, 2 runs (96 atoms): 176 to 219 s each on 8 vCPUs (AMD EPYC, Intel Xeon).", "RPBE stresses of the perfect crystal, for its lattice, in the DFT code (3 atoms): 6 s on 16 vCPUs (AMD EPYC).", "RPBE single point, with a search for lower electronic states, in the DFT code, 2 runs (96 atoms): 163 to 390 s each on 8 vCPUs (AMD EPYC, Intel Xeon).", "r²SCAN single point, with a search for lower electronic states, in the DFT code, 8 runs (198 atoms): 947 to 1,753 s each on 16 vCPUs (AMD EPYC, Intel Xeon).", "PBEsol single point, with a search for lower electronic states, in the DFT code (198 atoms): 580 s on 16 vCPUs (Intel Xeon 6975P-C).", "PBEsol single point, with a search for lower electronic states, in the DFT code, 2 runs (198 atoms): 26 to 36 s each on one H200.", "RPBE single point, with a search for lower electronic states, in the DFT code (198 atoms): 496 s on 16 vCPUs (AMD EPYC).", "RPBE single point, with a search for lower electronic states, in the DFT code, 2 runs (198 atoms): 25 to 41 s each on one H200.", "r²SCAN relaxation (198 atoms): 17 s on one H200.", "r²SCAN relaxation, 6 runs (198 atoms): 347 to 848 s each on 16 vCPUs (AMD EPYC 9755, Intel Xeon, Intel Xeon Platinum 8259CL).", "r²SCAN single point, with a search for lower electronic states, in the DFT code (198 atoms): 78 s on one H200.", "r²SCAN single point, with a search for lower electronic states, in the DFT code (198 atoms): 1,999 s on 32 vCPUs (AMD EPYC).", "PBEsol single point, with a search for lower electronic states, in the DFT code (198 atoms): 56 s on one H100.", "RPBE single point, with a search for lower electronic states, in the DFT code (198 atoms): 41 s on one H100.", "r²SCAN relaxation (324 atoms): 19 s on one H100.", "r²SCAN single point, with a search for lower electronic states, in the DFT code, 2 runs (324 atoms): 81 to 88 s each on one H100."]}